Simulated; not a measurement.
{"formula": "Ti4NbFe", "space_group": "C2/m", "property": "magnetocrystalline anisotropy and orbital moments", "method": {"name": "r²SCAN with spin–orbit coupling, in the projected form, by second variation, summed by tetrahedra", "program": "dft", "known_error": "On 20 ferromagnetic metals in our tests, given their measured structures and orders, it had the measured easy direction for 16 and the anisotropy constant within a factor of two for 10, but another order can reverse its sign. r²SCAN has no unique form for spins that can tilt. On 60 random magnets with small cells, in the DFT code but with smearing, older PAW data and coarser k-meshes, the spin–orbit part in its multicollinear form, which we trust less, differed from the projected form's by a median of 21%, and had the other sign for 6. In the projected form, second variation came within 10% of self-consistent runs for 56 of the 58 of those that had both."}, "notes": ["The anisotropy is for 0 K, and includes the dipolar energy. We haven't tested the orbital moments against measurements.", "An element's sites are numbered as they come in the structure.", "The remaining notes are on the crystal's structure and ground state.", "r²SCAN puts the magnetic metals Cr, Fe and Co too low in energy beside many of their compounds, so one that has been made can seem unstable, most of all where that element is among its competing phases.", "r²SCAN can give a metal moments that are too large, or that the real one lacks, and can choose the wrong order."], "values": {"anisotropy_constant_MJ_per_m3": 0.065, "anisotropy_energy_meV_per_magnetic_atom": 0.038, "easy_axis": "[−0.47 0 1]", "hard_axis": "[0.63 0 1]", "direction_is_clear_of_the_k_point_error": true, "spin_magnetisation_T": 0.09, "orbital_moments_μB": {"spins along [−0.47 0 1]": {"Ti1": -0.008, "Ti2": -0.006, "Fe": 0.019}, "spins along b": {"Ti1": -0.006, "Ti2": -0.006, "Fe": 0.019}}}, "structure": {"cell": {"a": 9.405, "b": 4.426, "c": 5.544, "beta": 124.47}, "sites": [["Ti", "4i", 0.3044, 0, 0.6645], ["Ti", "4i", 0.3487, 0, 0.1945], ["Nb", "2a", 0, 0, 0], ["Fe", "2c", 0, 0, 0.5]], "relaxed_in": "r²SCAN", "starting_structure": "a calculated one from the Alexandria database"}, "ground_state": {"method": "r²SCAN", "program": "dft", "energy_above_hull_meV_per_atom": 81, "magnetic_order": "ferrimagnetic"}, "notes_on_the_results": {"notes": ["Spin–orbit coupling is added to the collinear state by second variation. In r²SCAN the spin moments within atomic spheres are Ti1 0.30, Ti2 0.26, Nb 0.09, Fe −1.14 μB.", "The easiest direction is [−0.47 0 1]. Spins along b cost 0.0385 meV per magnetic atom more, and along [0.63 0 1], the hardest, 0.0518. The barrier between the first two is K = 0.065 MJ/m³, to within about 0.007 from the k-points and how they are summed.", "In meV per magnetic atom, the energy along b less that along [−0.47 0 1] is made of +0.0292 from spin–orbit coupling in second variation with smearing, +0.0056 from removing the smearing and +0.0037 from the dipolar fields between the atoms (without a sample's shape). Half the change in each element's spin–orbit energy is Ti −0.0042, Nb +0.0185, Fe +0.0141. That splits what two elements cause together equally between them, and would add up to the first part if second order were exact.", "Orbital moments are means over a site's atoms, projected on orthogonalised (Löwdin) atomic orbitals, in second variation, and positive where parallel to the atom's spin.", "The anisotropy field 2|K|/M would be 1.87 T and the hardness 3.27, but no field, magnetic hardness or energy product is given as a value where μ₀M is under 0.2 T.", "The dipolar part is summed over the spin density of the run without spin–orbit coupling. It leaves out each atom's field on itself, taking an atom to be all the points that lie nearest to it. With touching spheres as the atoms, it would be +0.0045 meV per magnetic atom, in place of +0.0037.", "In its projected form, r²SCAN sees the spin density only along the direction that is being tested, so a tilt of the spins away from that direction has no exchange field.", "The finest k-mesh has 3,840 points. The directions' energies are summed on it by tetrahedra, which have no smearing but converge more slowly with the k-mesh. The density, the spin and orbital moments and the elements' shares have a Gaussian smearing of 0.1 eV. The PAW data and the cutoff, of 561 eV, are the defaults of the DFT code."]}, "run_times": {"this_property": ["r²SCAN single point (6 atoms, 480 k-points, spin-polarised): 25 s on 4 vCPUs (AMD EPYC).", "NumPy and SciPy, dipolar sum over the spin density: 2 s on 4 vCPUs (AMD EPYC).", "r²SCAN single point with force-theorem magnetic anisotropy, continued from the converged state (6 atoms, 480 k-points, 3,840-point k-mesh for the non-self-consistent bands, spin-polarised): 3.3 min on 4 vCPUs (AMD EPYC).", "Together these used 15 vCPU-minutes."]}}